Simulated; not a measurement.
{"formula": "PbCd(SeO3)2", "space_group": "R-3", "property": "band gap", "method": {"name": "HSE06, without phonons or spin–orbit coupling, but for the values that name the coupling", "program": "dft", "known_error": "In our tests on 56 compounds of Tl, Pb or Bi, HSE06 without spin–orbit coupling missed the measured gap by 0.5 eV on average, and was usually too wide."}, "notes": ["The change that spin–orbit coupling makes to the gap is from HSE06 made self-consistent with it.", "In our tests on 16 gaps under 4 eV, HSE06 with the coupling was 0.2 eV narrower than measured on average, and it can be 1 eV narrower in an ionic crystal."], "structure": {"cell": {"a": 5.537, "c": 17.45}, "sites": [["Pb", "3a", 0, 0, 0], ["Cd", "3b", 0, 0, 0.5], ["Se", "6c", 0, 0, 0.2073], ["O", "18f", 0.0331, 0.4125, 0.9152]], "relaxed_in": "r²SCAN", "starting_structure": "a calculated one from the Alexandria database"}, "values": {"band_gap_eV": 4.32, "gap_type": "direct", "valence_top_at": "Γ", "conduction_bottom_at": "Γ", "least_direct_gap_eV": 4.32, "band_gap_with_spin_orbit_eV": 3.86, "least_direct_gap_with_spin_orbit_eV": 3.86}, "ground_state": {"method": "r²SCAN", "program": "dft", "energy_above_hull_meV_per_atom": 61, "band_gap_eV": 3.55, "band_gap_with_spin_orbit_eV": 3.09, "magnetic_order": "none"}, "run_times": {"this_property": ["HSE06 single point with band energies, 2 runs (10 atoms): 8 s (25 k-points, bands at 1 k-point) and 16 s (50 k-points, bands at 5 k-points) on 16 vCPUs (Intel Xeon).", "HSE06+SOC single point with band energies (10 atoms, 25 k-points, bands at 1 k-point): 32 s on 16 vCPUs (AMD EPYC).", "Together these used 15 vCPU-minutes."]}}